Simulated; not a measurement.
{"formula": "YMg9Cu3", "space_group": "C2/m", "property": "electric field gradients and quadrupole couplings", "method": {"name": "r²SCAN", "program": "dft", "known_error": "In our tests on 74 crystals, 83 quadrupole couplings of various elements lay typically 10% from the measured ones, and within 25% four times in five, though small ones can be far off."}, "notes": ["The gradients are for atoms at rest. Vzz is the tensor's principal value of largest size. A coupling is the size of eQVzz/h, for the isotope's tabulated quadrupole moment Q (Stone, IAEA, INDC(NDS)-0833, 2021). A site's number counts its element's sites in the structure's order."], "caution": "Some of these results are doubtful; see the notes after them.", "values": {"sites": {"Y": {"Vzz_1e21_V_per_m2": -0.88, "asymmetry": 0.28}, "Mg1": {"Vzz_1e21_V_per_m2": 0.74, "asymmetry": 0.82, "isotope": "25Mg", "quadrupole_coupling_size_MHz": 3.56, "highest_NQR_line_MHz": 0.97}, "Mg2": {"Vzz_1e21_V_per_m2": 0.96, "asymmetry": 0.78, "isotope": "25Mg", "quadrupole_coupling_size_MHz": 4.61, "highest_NQR_line_MHz": 1.26}, "Mg3": {"Vzz_1e21_V_per_m2": -0.44, "asymmetry": 0.25, "isotope": "25Mg", "quadrupole_coupling_size_MHz": 2.14, "highest_NQR_line_MHz": 0.633}, "Cu1": {"Vzz_1e21_V_per_m2": -1.52, "asymmetry": 0.56, "Vzz_axis": "at 62° to its shortest bond (to Mg)", "isotope": "63Cu", "quadrupole_coupling_size_MHz": 8.11, "highest_NQR_line_MHz": 4.26}, "Cu2": {"Vzz_1e21_V_per_m2": -1.86, "asymmetry": 0.99, "isotope": "63Cu", "quadrupole_coupling_size_MHz": 9.89, "highest_NQR_line_MHz": 5.7}}}, "structure": {"cell": {"a": 5.414, "b": 13.913, "c": 7.189, "beta": 109.43}, "sites": [["Y", "2a", 0, 0, 0], ["Mg", "2c", 0, 0, 0.5], ["Mg", "8j", 0.0905, 0.3899, 0.2106], ["Mg", "8j", 0.1571, 0.1787, 0.3308], ["Cu", "2d", 0, 0.5, 0.5], ["Cu", "4e", 0.25, 0.25, 0]], "relaxed_in": "r²SCAN", "starting_structure": "a guess, made by putting other elements into a known structure and scaling its cell"}, "ground_state": {"method": "r²SCAN", "program": "dft", "energy_above_hull_meV_per_atom": 38, "magnetic_order": "none"}, "notes_on_the_results": {"notes": ["At Cu2, a coarser mesh of k-points changes the gradient by 6%.", "By Löwdin's projections, Cu1's d orbitals hold 9.85 electrons, and dxy + dx²−y² − (dxz + dyz)/2 − dz² is 0.00, with z along the axis of Vzz; Cu2's d orbitals hold 9.84 electrons, and dxy + dx²−y² − (dxz + dyz)/2 − dz² is +0.01, with z along the axis of Vzz. These counts move charge from anions to cations, so they compare only between sites with like neighbours, and to about 0.03 electron. A positive imbalance makes Vzz more positive, but uneven p orbitals, which aren't counted, often outweigh it.", "At Y, Mg1, Mg2 and Mg3, a coarser mesh of k-points may change the gradient by up to a quarter, or by 0.04 × 10²¹ V/m² where it is small.", "Where the asymmetry is near 1, Vzz's sign and axis say little."]}, "run_times": {"this_property": ["r²SCAN single point with electric field gradients, 2 runs (13 atoms): 18 s (375 k-points) and 34 s (756 k-points) on 16 vCPUs (AMD EPYC).", "r²SCAN single point (13 atoms, 375 k-points): 22 s on 16 vCPUs (AMD EPYC).", "Together these used 20 vCPU-minutes."]}}